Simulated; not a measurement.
{"property": "XPS core-level shifts at a defect", "host": "wurtzite AlN", "formula": "AlN", "space_group": "P6_3mc", "defect": "Ge on a site of Al next to a vacancy of N", "symbol": "Ge_Al–v_N(+2)", "charge": 2, "series": ["Core-level shifts of Ge in wurtzite AlN", "Core-level shifts of the host's atoms around a guest on a site of Al next to a vacancy of N in wurtzite AlN"], "method": "Every value is calculated by DFT, and not measured, in the plane-wave PAW program VASP 6.6.1. The cell has 160 sites, on a lattice from r²SCAN in our DFT code, with one mean-value k-point, a cutoff of 410 eV, a finer grid for the density than usual and the PAW files Al_GW, Ge_d_GW and N. The start is the lowest state of this charge in an earlier search of many sites, shapes and spins, in r²SCAN and HSE06. Its relaxation is in the meta-GGA r²SCAN, as a closed shell. That state's bonds, charges and core levels are used to choose at most three atoms, within 5.5 Å of the defect. On that structure, r²SCAN, the screened hybrid HSE06 and the GGA PBEsol give each one's binding energy as the difference of two total energies (ΔSCF), without and with a whole core hole. Its electron leaves the cell, the valence electrons relax, and the atoms and the other core electrons are held. The hole has no spin, and there is no spin–orbit coupling. Such an energy holds a constant of the PAW file, so only its shift is given, from a reference in the same supercell. Our own code aligns each cell with the perfect one by its far atoms' core levels, and takes out the potential of a charged defect's images, as Kumagai and Oba's point charges (Phys. Rev. B 89, 195205) in the crystal's calculated static permittivity. Bader charges are from critic2, with the smooth valence density summed in the whole density's basins, so they can differ from all-electron ones. The warm-ups start from neutral atoms' density, which in a charged cell draws a harmless warning from VASP's mixer (BRMIX).", "definitions": "A positive shift is to a higher binding energy. It's that between two peaks of one sample, with one Fermi level, in the limit of few defects. A defect that moves the Fermi level also moves all the peaks together, which isn't counted. A charged defect's own potential is counted, with no screening by free carriers or by a nearby defect of the other sign. The initial-state part is from the Kohn–Sham core level in the ground state, and the screening part is the rest, which is negative where the electrons screen the hole better than at the reference. The final state is the one that an SCF with a closed shell reached, and there are no satellites, widths or intensities. Few atoms lie beside a dilute defect, so a shift doesn't show that its peak could be seen. A small v is a vacancy.", "lab_check": "This method missed its lab check, whose mark was a mean miss of 25%. On 36 shifts of a host's atom with one or two known bonds changed, r²SCAN's mean miss was 0.63 eV, or 56% of the measured shifts' mean size (59% in HSE06 and 52% in PBEsol). Of the 34 that were measured at 0.3 eV or more, it gave 33 the right sign and 1 almost no shift, but it gave the smaller shift of Si–H in silicon the wrong sign. All are lines of O, C, Si, Ge or As, so no metal's line was checked, and none was measured at a lone defect in a bulk crystal. They are of the same bond at a surface, at an interface or in a film, where its strain, screening and charge differ. Our shift was too large in 13 of the 14 where our defect was charged (mostly O–H), and too small in 15 of the 22 where it was neutral. On 6 shifts between two forms of a guest, mostly in heavily doped or implanted samples, r²SCAN's mean miss was 2.55 eV (89%), with every sign right. Most of that miss is from two shifts in SiO₂ between forms of opposite charge, which it made about 2.5 times too large.", "known_error": "In our tests in r²SCAN, a cell about twice as large moved 35 shifts at 16 charged defects by a mean 0.02 eV (1.5% of their mean size) and at most 0.08, and 12 shifts at 6 neutral ones by a mean 0.04 eV (6%) and at most 0.15, at a deep defect in silicon. A cutoff of 600 eV with harder PAW files for the light elements moved 20 shifts by a mean 0.01 eV (0.7%). Like atoms' core levels in the perfect cells differ by up to 0.04 eV, and mostly by under 0.01, so a shift of under 0.1 eV means little. Searching 61 defects again, with three times the random moves, found a lower state at 7 of their 183 stable charges (4%).", "notes": ["In our tests on a few gas molecules, the frozen core of this PAW file for Al put two Al 2p shifts a mean 0.15 eV (12%) off all-electron ΔSCF's in PySCF."], "lines": [{"line": "Ge 2p", "atom": "Ge1", "which": "the defect's own Ge", "neighbours_in_r²SCAN": "3 N at 1.92 to 1.93 Å", "Bader_charge_in_r²SCAN_e": 0.94, "against": "the line of Ge_Al(+1) in the same crystal", "shift_eV": {"r²SCAN": -0.22, "HSE06": -0.2, "PBEsol": -0.18}, "agreement_between_methods": "The three methods agree on the sign. They span 0.04 eV, or 20% of their mean size.", "parts_in_r²SCAN_eV": {"initial_state": 0.18, "screening": -0.4}, "alignment_and_images_included_in_r²SCAN_eV": 0.35, "reference_sites_in_r²SCAN": [{"neighbours": "4 N at 1.87 to 1.88 Å", "Bader_charge_e": 2.03}]}, {"line": "N 1s", "atom": "N3", "which": "the N whose bonds the defect changes most, or one of several such, which is on or near a site of its own, 1.9 Å from the nearest part of the defect", "neighbours_in_r²SCAN": "3 Al at 1.91 to 1.93 Å and 1 Ge at 1.92 Å", "Bader_charge_in_r²SCAN_e": -2.13, "against": "the line of N in the perfect crystal", "shift_eV": {"r²SCAN": 1.3, "HSE06": 1.33, "PBEsol": 1.28}, "agreement_between_methods": "The three methods agree on the sign. They span 0.05 eV, or 4% of their mean size.", "parts_in_r²SCAN_eV": {"initial_state": 1.64, "screening": -0.34}, "alignment_and_images_included_in_r²SCAN_eV": 0.73, "reference_sites_in_r²SCAN": [{"neighbours": "4 Al at 1.89 to 1.90 Å", "Bader_charge_e": -2.41}]}, {"line": "Al 2p", "atom": "Al6", "which": "the Al whose bonds the defect changes most, or one of several such, which is on or near a site of its own, 2.1 Å from the nearest part of the defect", "neighbours_in_r²SCAN": "3 N at 1.83 to 1.85 Å", "Bader_charge_in_r²SCAN_e": 2.28, "against": "the line of Al in the perfect crystal", "shift_eV": {"r²SCAN": 1.4, "HSE06": 1.48, "PBEsol": 1.37}, "agreement_between_methods": "The three methods agree on the sign. They span 0.11 eV, or 8% of their mean size.", "parts_in_r²SCAN_eV": {"initial_state": 1.66, "screening": -0.26}, "alignment_and_images_included_in_r²SCAN_eV": 0.73, "reference_sites_in_r²SCAN": [{"neighbours": "4 N at 1.89 to 1.90 Å", "Bader_charge_e": 2.41}]}], "structure_in_r²SCAN": {"shape": "One Ge lies on a 4-fold site of Al, with 3 N at 1.92 to 1.93 Å. A 4-fold site of N is empty, 1.72 Å from the Ge.", "largest_force_eV_per_Å": 0.02, "triplet_above_the_closed_shell_at_this_structure_and_k_point_eV": 3.16, "nearest_and_most_shifted_atoms": {"columns": "atom, x, y and z (Å from the defect's middle), Bader charge (e), and initial-state shift (eV; Al 2p, Ge 2p and N 1s) from its own site in the perfect crystal, or for one of the defect's own atoms from its reference", "rows": ["Ge1 -0.705 0.407 0.277 +0.94 +0.18", "N2 -0.829 2.242 -0.284 -2.13 +1.63", "N3 -2.358 -0.402 -0.285 -2.13 +1.64", "N4 -0.838 0.485 2.198 -2.15 +1.54", "Al5 0.683 -2.349 0.372 +2.29 +1.66", "Al6 2.384 0.586 0.372 +2.28 +1.66", "Al7 0.695 -0.401 -2.617 +2.35 +1.57", "Al8 0.716 -0.411 2.830 +2.42 +0.93", "N9 0.703 -2.193 2.213 -2.41 +1.13", "N10 2.253 0.489 2.212 -2.41 +1.12", "N11 2.244 -3.074 -0.286 -2.41 +1.12", "N12 -0.875 0.505 -2.801 -2.41 +1.11", "N13 0.699 -2.217 -2.779 -2.42 +1.14", "N14 2.271 0.503 -2.778 -2.42 +1.14", "N15 3.793 -0.405 -0.285 -2.41 +1.13", "N16 -0.856 -3.099 -0.289 -2.41 +1.08"]}, "references": {"Ge_Al(+1)": "One Ge lies on a 4-fold site of Al, with 4 N at 1.87 to 1.88 Å."}, "primitive_cell_Å": ["3.1071 0.0000 0.0000", "-1.5536 2.6908 0.0000", "0.0000 0.0000 4.9789"], "supercell_matrix": [[-4, 0, 0], [1, -2, 2], [2, 5, 0]], "nearest_image_Å": 12.4}, "run_times": ["r²SCAN relaxation in VASP, with core levels and a triplet's single point, 2 runs (159 to 160 atoms): 377 to 605 s each on 16 vCPUs (AMD EPYC).", "r²SCAN relaxation of the perfect cell in VASP, with core levels (160 atoms): 212 s on 16 vCPUs (AMD EPYC).", "r²SCAN single point in VASP, and its Bader charges in critic2, 3 runs (159 to 160 atoms): 290 to 461 s each on 16 vCPUs (AMD EPYC, Intel Xeon).", "r²SCAN single points without a core hole and with each, in VASP, from a semilocal warm-up, 4 runs (159 to 160 atoms): 349 to 573 s each on 16 vCPUs (AMD EPYC, Intel Xeon).", "HSE06 single point without a core hole, in VASP, from a semilocal warm-up, 3 runs (159 to 160 atoms): 652 to 840 s each on 16 vCPUs (AMD EPYC).", "HSE06 single point with a core hole, in VASP, from a semilocal warm-up, 6 runs (159 to 160 atoms): 332 to 870 s each on 16 vCPUs (AMD EPYC, Intel Xeon).", "PBEsol single points without a core hole and with each, in VASP, from a semilocal warm-up, 4 runs (159 to 160 atoms): 110 to 549 s each on 16 vCPUs (AMD EPYC).", "PBEsol single point without a core hole, in VASP, from a semilocal warm-up (160 atoms): 184 s on 16 vCPUs (AMD EPYC)."]}